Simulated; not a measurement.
{"formula": "Na2TlFeO4", "space_group": "P2/m", "property": "relaxed structure and formation energy", "method": {"name": "r²SCAN+U (U = 2.5 eV on Fe)", "program": "our DFT code", "known_error": "On oxides and halides with a U in our tests, it missed measured formation enthalpies by 0.03 eV per atom and volumes by 1% on average. Its competing phases and elements may have used any of our builds. Put on one zero, their energies agreed within 0.13 meV per atom in nine of ten, but about one magnetic run in fifty ended in another state."}, "notes": ["A learned potential took the relaxation's first steps, and DFT finished it. No distortion of lower symmetry was looked for, except any that an order of spins or orbitals brings, so the crystal may be unstable against one.", "The values with spin–orbit coupling rest on a further run, with no atom moved and the spins started along c. All the others leave it out. In our tests on six compounds, our DFT code and VASP differed by 0.01 eV per atom on average in the coupling's effect on the formation energy.", "The hull is built from a list of measured and predicted phases of these elements, in the same method. Most of those were relaxed by a learned potential and then loosely by DFT, which in a few left the potential's cell as it was.", "The energies of the metals with a U, and of O₂, F₂ and Cl₂, each have a shift that is fitted to measured formation enthalpies.", "A label such as Na1 counts that element's sites, in the structure's order.", "The formation energy is relative to bcc Na, hcp Tl, Fe's fitted energy and O₂'s fitted energy.", "Our list of phases has no other structure of this formula, so none was compared.", "Its gap is called direct or indirect in the zone of the magnetic cell, which is twice as large as the crystal's primitive cell and folds its bands.", "In our tests on oxides, the gap in r²SCAN with a U missed measured ones by 0.5 eV on average, and was about as often too wide as too narrow.", "r²SCAN+U can choose the wrong magnetic order, or give one to a crystal that really has none."], "values": {"formation_energy_eV_per_atom": -1.487, "energy_above_hull_meV_per_atom": 54, "band_gap_eV": 1.68, "gap_is_direct": false, "least_direct_gap_eV": 1.71, "density_g_per_cm3": 6.36, "volume_Å3_per_atom": 12.07, "magnetic_order": "antiferromagnetic", "kind_of_order_is_decided_in_this_method": true, "net_moment_μB_per_formula_unit": 0.0, "formation_energy_with_spin_orbit_eV_per_atom": -1.476, "band_gap_with_spin_orbit_eV": 1.69, "dimensions_of_bonding": 3, "is_polar": false, "nearest_neighbours_Å": {"Fe–O": 2.07, "Tl–O": 2.26, "Na–O": 2.35}, "neighbours": {"Na1": "6 O (4 at 2.48 and 2 at 2.54 Å) [NaO₆ octahedron, angles 80 to 100°]", "Na2": "6 O at 2.35 Å [NaO₆ octahedron, angles 79 to 101°]", "Tl": "6 O (4 at 2.26 and 2 at 2.28 Å) [TlO₆ octahedron, angles 81 to 99°]", "Fe": "6 O (2 at 2.07 and 4 at 2.12 Å) [FeO₆ octahedron, angles 82 to 98°]", "O1": "1 Fe at 2.07 Å, 2 Tl at 2.26 Å and 3 Na (2 at 2.35 and 1 at 2.54 Å)", "O2": "2 Fe at 2.12 Å, 1 Tl at 2.28 Å and 3 Na (1 at 2.35 and 2 at 2.48 Å)"}, "shortest_distances_of_other_pairs_Å": {"Na–Na": 3.19, "Tl–Tl": 3.19, "Fe–Fe": 3.19, "Tl–Fe": 3.22, "Na–Tl": 3.28, "Na–Fe": 3.28}, "lowest_mixture_of_other_formulas": [{"formula": "NaFeO2", "space_group": "R-3m", "share_of_atoms": 0.5, "formation_energy_eV_per_atom": -1.797, "structure_is_from": "the Materials Project"}, {"formula": "NaTlO2", "space_group": "R-3m", "share_of_atoms": 0.5, "formation_energy_eV_per_atom": -1.286, "structure_is_from": "the Materials Project"}], "energy_above_that_mixture_meV_per_atom": 54}, "structure": {"cell": {"a": 5.596, "b": 3.191, "c": 5.723, "beta": 109.08}, "sites": [["Na", "1a", 0, 0, 0], ["Na", "1e", 0.5, 0.5, 0], ["Tl", "1f", 0, 0.5, 0.5], ["Fe", "1g", 0.5, 0, 0.5], ["O", "2m", 0.2671, 0, 0.7159], ["O", "2n", 0.2847, 0.5, 0.2912]], "relaxed_in": "r²SCAN+U (U = 2.5 eV on Fe)", "before_relaxation": {"source": "a calculated one from the Alexandria database", "space_group": "P2/m", "cell": {"a": 5.665, "b": 3.227, "c": 5.824, "beta": 109.04}, "sites": [["Na", "1a", 0, 0, 0], ["Na", "1e", 0.5, 0.5, 0], ["Tl", "1f", 0, 0.5, 0.5], ["Fe", "1g", 0.5, 0, 0.5], ["O", "2m", 0.2679, 0, 0.7149], ["O", "2n", 0.2863, 0.5, 0.2926]]}}, "notes_on_the_results": {"notes": ["Through its 6 O, Na1 shares edges with 6 Na, 4 Tl and 2 Fe, and corners with 6 Fe. Through its 6 O, Na2 shares edges with 6 Na, 2 Tl and 4 Fe, and corners with 6 Tl. Through its 6 O, Tl shares edges with 6 Na, 2 Tl and 4 Fe, and corners with 6 Na. Through its 6 O, Fe shares edges with 6 Na, 4 Tl and 2 Fe, and corners with 6 Na.", "The relaxed crystal is itself among the listed phases, one from Alexandria.", "Occupations of the d shells' natural orbitals, out of 1 for each spin, with U = 2.5 eV on Fe: Fe, majority 1.00 × 3, 0.99 × 2 and minority 0.28, 0.27, 0.08, 0.07 × 2."]}, "run_times": {"relaxation_and_ground_state": ["The learned potential PET-OMat, first guess at the structure, which DFT may not use (8 atoms): 9 s on 4 vCPUs (AMD EPYC).", "Our DFT code, r²SCAN+U single point, 22 runs: from 4 s (8 atoms, 72 k-points, spin-polarised, light settings) to 23 s (8 atoms, 384 k-points, spin-polarised) on 4 vCPUs, summing to 3.2 min.", "Our DFT code, r²SCAN+U single point, 5 runs (spin-polarised): from 10 s (32 atoms, 24 k-points, light settings) to 23 s (32 atoms, 120 k-points) on 16 vCPUs, summing to 83 s.", "Our DFT code, r²SCAN+U relaxation, 2 runs (spin-polarised): 11 s (8 atoms, 96 k-points, 6 steps) and 20 s (32 atoms, 32 k-points, 4 steps) on 16 vCPUs (Intel Xeon).", "Our DFT code, r²SCAN+U single point with band energies, 2 runs (16 atoms, 240 k-points, spin-polarised): 16 s (bands at 21 k-points) and 24 s (bands at 121 k-points) on 16 vCPUs (Intel Xeon).", "Our DFT code, r²SCAN+U single point with band energies (16 atoms, 30 k-points, bands at 13 k-points, spin-polarised): 7 s on 4 vCPUs (AMD EPYC).", "Our DFT code, r²SCAN+U+SOC single point with band energies (16 atoms, 30 k-points, bands at 13 k-points): 13 s on 16 vCPUs (Intel Xeon).", "Together these used 58 vCPU-minutes."]}}